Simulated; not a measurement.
{"material": "HfO2 with Y on 6.25% of the cation sites, Ce on 3.12% of the cation sites and compensating vacancies on 1.56% of the O sites, stress-free", "series": ["Fluorite oxides with 2 Y on cation sites, 1 Ce on cation sites and 1 anion vacancy, in a cell of 32 formula units, stress-free: the host changes", "HfO2 with 2 X on cation sites, 1 Ce on cation sites and 1 anion vacancy, in a cell of 32 formula units, stress-free: the element X changes", "HfO2 with 2 Y on cation sites, 1 X on cation sites and 1 anion vacancy, in a cell of 32 formula units, stress-free: the element X changes", "HfO2 with 2n Y on cation sites, n Ce on cation sites and n anion vacancies, in a cell of 32 formula units, stress-free: the number n changes"], "method": "Plane-wave PAW DFT in our DFT code, with static nuclei, in a neutral periodic cell of 32 formula units, Hf29Y2CeO63. Structures were searched with the learned potential PET-MAD, which also proposed the steps, and relaxed on r²SCAN+rVV10's forces at the k-point (¼, ¼, ¼). Values in r²SCAN, PBEsol and LDA are each relaxed again in that functional, on its own lattice, and HSE06's are single points on the r²SCAN+rVV10 structures. Energies, gaps and charges are taken on four k-points that include Γ, after a search for lower electronic states, which also tries spin in the main method, and in the others if the gap is narrow. A gap is between the last filled and the first empty level there, a defect's included. The smooth cutoff is centred at 570 eV, or 510 eV in HSE06. The cell's edges are free and its angles held, but for the monoclinic phase's own. The polar phase's long axis is a, its polar and spacer layers alternate along b, and its polar axis is c. Space groups are those of the pure oxides. Each phase was tested for a plateau by relaxing its atoms further, towards 0.001 eV/Å, and then its cell if they moved, and any fall of over 0.5 meV per formula unit was kept. The cations are in one fixed quasi-random arrangement. Coordinations are Hoppe's effective ones, with their weighted bond lengths. PET-MAD tried each compensating vacancy or guest anion on each site in turn, separately in each stress-free phase. The search for the tetragonal phase leans against forms in which Hf and Zr lose their eighth bond, and of two searches for a sevenfold phase, one that keeps it whole is preferred to one that half collapses. Two cells' levels are lined up by the mean electrostatic potential at their O atoms. There is no vibrational, surface or interface energy.", "known_errors": ["The checks against measurements give mean differences, for r²SCAN+rVV10 unless another method is named. Our marks were set beforehand. A value's is in brackets, and changes between compositions or stresses have to be within 50% of their size, with 80% going the right way.", "The polar phase's lattice constants, against measured ones of HfO2 with Ce, Y or Zr and of ZrO2: 0.6% off on 16 values (mark 1%). This met our marks.", "The HSE06 gap, against a film of Hf0.5Zr0.5O2: 6% too high on 1 value (mark 10%). This met our marks.", "The tetragonal phase's energy over the monoclinic's at 0 K, against the heats of that change in hot HfO2 and ZrO2: 28% too high on 2 values (mark 30%); the change is 98% off. This missed our marks.", "Whether the dopants with which one lab found a high remanent polarisation (Y, La, Sr, Ba, Nd, Sm and Er) favour polar over monoclinic HfO2, at 6.25%, more than those with a low one (Al, Ga, In, Mg, Co and Ni): 42 of 42 pairs go the right way. This met our marks. The order within either group wasn't tested.", "Which way HfO2's phases move with more Y, Sr, Ba, Mg or Ce, against experiment: 5 of 6 go the right way. This met our marks. The wrong one is Mg's.", "Other dopants weren't checked, nor the effects of vacancies or strain.", "VASP's r²SCAN+rVV10 differs by 6% on 23 energies (of 36 meV per formula unit on average).", "In undoped crystals, on 33 energies (of 47 meV per formula unit on average), the differences from the RPA are 6% for r²SCAN+rVV10, 33% for r²SCAN, 13% for PBEsol, 35% for LDA and 50% for HSE06.", "A doped cell's stress-free phases are searched twice, the second time harder. So a lower form may remain.", "Another quasi-random arrangement of the dopants changed 84 energies between phases by 24% on average, and 28 meV per formula unit at most."], "doubts": ["Some of these results are doubtful; see the notes after them."], "energy_over_the_polar_phase_meV_per_formula_unit": {"monoclinic (P2₁/c)": {"r²SCAN+rVV10": -24.0, "r²SCAN": -39.9, "PBEsol": -38.7, "LDA": -27.2, "HSE06": -48.3, "methods_agree_on_the_sign": "yes"}, "antipolar orthorhombic (Pbca)": {"r²SCAN+rVV10": -10.7, "r²SCAN": -7.4, "PBEsol": -8.3, "LDA": -10.0, "HSE06": -4.6, "methods_agree_on_the_sign": "yes"}, "tetragonal (P4₂/nmc)": {"r²SCAN+rVV10": 35.2, "r²SCAN": 36.4, "PBEsol": 30.2, "LDA": 20.9, "HSE06": 31.9, "methods_agree_on_the_sign": "yes"}, "non-polar orthorhombic (Pbcn)": {"r²SCAN+rVV10": 93.8, "r²SCAN": 53.3, "PBEsol": 88.6, "HSE06": 35.1, "methods_agree_on_the_sign": "yes among these, but there is no value in LDA"}}, "lowest_of_these": {"r²SCAN+rVV10": "monoclinic", "r²SCAN": "monoclinic", "PBEsol": "monoclinic", "LDA": "monoclinic", "HSE06": "monoclinic"}, "r²SCAN+rVV10_over_the_polar_phase_in_two_other_quasi_random_arrangements_searched_once_meV_per_formula_unit": [{"monoclinic": -32.5, "antipolar": -14.1, "tetragonal": 10.4, "Pbcn": 84.7}, {"monoclinic": -21.8, "antipolar": -8.7, "tetragonal": 36.5, "Pbcn": 73.0}], "changes": {"from": "HfO2, stress-free", "the monoclinic (P2₁/c) phase's energy over the polar phase's, in meV per formula unit": {"r²SCAN+rVV10": 20.2, "r²SCAN": 21.8, "PBEsol": 22.1, "LDA": 22.4, "HSE06": 21.0, "methods_agree_on_the_sign": "yes"}, "the antipolar orthorhombic (Pbca) phase's energy over the polar phase's, in meV per formula unit": {"r²SCAN+rVV10": 9.1, "r²SCAN": 8.6, "PBEsol": 8.4, "LDA": 8.6, "HSE06": 8.8, "methods_agree_on_the_sign": "yes"}, "the tetragonal (P4₂/nmc) phase's energy over the polar phase's, in meV per formula unit": {"r²SCAN+rVV10": -46.1, "r²SCAN": -46.3, "PBEsol": -45.1, "LDA": -47.4, "HSE06": -45.3, "methods_agree_on_the_sign": "yes"}, "the non-polar orthorhombic (Pbcn) phase's energy over the polar phase's, in meV per formula unit": {"r²SCAN+rVV10": 27.9, "r²SCAN": 32.9, "PBEsol": 26.0, "HSE06": 39.2, "methods_agree_on_the_sign": "yes among these, but there is no value in LDA"}, "the polar phase's gap, in eV": {"r²SCAN+rVV10": -2.97, "r²SCAN": -3.0, "PBEsol": -2.61, "LDA": -2.57, "HSE06": -2.6, "methods_agree_on_the_sign": "yes"}, "the polar phase's last filled and first empty levels, in eV": {"HSE06": [0.02, -2.58]}}, "phases": {"polar orthorhombic (Pca2₁)": {"search": "PET-MAD relaxed 91 starts, of which 91 kept this phase, and r²SCAN+rVV10 refined 17.", "r²SCAN+rVV10": {"a_b_c_A": [5.251, 5.046, 5.084], "volume_per_cation_site_A3": 33.68, "by_element": {"Y": {"coordination": 6.8, "bond_A": 2.275, "bader_charge_e": 2.25}, "Hf": {"coordination": 6.7, "bond_A": 2.129, "bader_charge_e": 2.73}, "Ce": {"coordination": 6.4, "bond_A": 2.268, "bader_charge_e": 2.37}, "O": {"coordination": 3.4, "bond_A": 2.138, "bader_charge_e": -1.36}}, "mean_anion_shifts_from_fluorite_A": {"tetragonal_along_a": 0.335, "polar_along_c": 0.265, "antipolar_along_c": 0.265}, "rms_shift_from_the_pure_phase_A": 0.12}, "r²SCAN": {"a_b_c_A": [5.267, 5.059, 5.1]}, "PBEsol": {"a_b_c_A": [5.246, 5.046, 5.082]}, "LDA": {"a_b_c_A": [5.199, 5.005, 5.038]}, "gap_eV": {"r²SCAN+rVV10": 2.01, "r²SCAN": 1.98, "PBEsol": 1.77, "LDA": 1.8, "HSE06": 3.54}, "lowest_sites_found": [{"what": "anion vacancy", "bonded_sites": ["Ce", "Hf", "Hf"], "nearest_dopant_A": 2.0}]}, "monoclinic (P2₁/c)": {"search": "PET-MAD relaxed 91 starts, of which 91 kept this phase, and r²SCAN+rVV10 refined 15.", "r²SCAN+rVV10": {"a_b_c_A": [5.279, 5.121, 5.204], "angles_deg": [90.0, 90.0, 98.8], "volume_per_cation_site_A3": 34.76, "by_element": {"Y": {"coordination": 6.7, "bond_A": 2.261, "bader_charge_e": 2.24}, "Hf": {"coordination": 6.6, "bond_A": 2.125, "bader_charge_e": 2.72}, "Ce": {"coordination": 5.9, "bond_A": 2.243, "bader_charge_e": 2.38}, "O": {"coordination": 3.4, "bond_A": 2.135, "bader_charge_e": -1.36}}}, "r²SCAN": {"a_b_c_A": [5.312, 5.144, 5.204], "angles_deg": [90.0, 90.0, 99.0]}, "PBEsol": {"a_b_c_A": [5.289, 5.127, 5.196], "angles_deg": [90.0, 90.0, 99.2]}, "LDA": {"a_b_c_A": [5.235, 5.081, 5.158], "angles_deg": [90.0, 90.0, 99.1]}, "gap_eV": {"r²SCAN+rVV10": 2.07, "r²SCAN": 2.02, "PBEsol": 1.79, "LDA": 1.83, "HSE06": 3.57}, "last_filled_and_first_empty_levels'_shifts_from_the_polar_phase_eV": {"HSE06": [0.04, 0.07]}, "lowest_sites_found": [{"what": "anion vacancy", "bonded_sites": ["Ce", "Hf", "Hf"], "nearest_dopant_A": 2.1}]}, "antipolar orthorhombic (Pbca)": {"search": "PET-MAD relaxed 91 starts, of which 91 kept this phase, and r²SCAN+rVV10 refined 18.", "r²SCAN+rVV10": {"a_b_c_A": [5.238, 5.025, 5.088], "volume_per_cation_site_A3": 33.47, "by_element": {"Y": {"coordination": 6.9, "bond_A": 2.273, "bader_charge_e": 2.25}, "Hf": {"coordination": 6.7, "bond_A": 2.132, "bader_charge_e": 2.73}, "Ce": {"coordination": 6.5, "bond_A": 2.275, "bader_charge_e": 2.37}, "O": {"coordination": 3.4, "bond_A": 2.139, "bader_charge_e": -1.36}}}, "r²SCAN": {"a_b_c_A": [5.248, 5.04, 5.103]}, "PBEsol": {"a_b_c_A": [5.234, 5.024, 5.085]}, "LDA": {"a_b_c_A": [5.192, 4.982, 5.041]}, "gap_eV": {"r²SCAN+rVV10": 2.09, "r²SCAN": 2.06, "PBEsol": 1.85, "LDA": 1.89, "HSE06": 3.59}, "last_filled_and_first_empty_levels'_shifts_from_the_polar_phase_eV": {"HSE06": [-0.09, -0.05]}, "lowest_sites_found": [{"what": "anion vacancy", "bonded_sites": ["Ce", "Hf", "Hf"], "nearest_dopant_A": 2.0}]}, "tetragonal (P4₂/nmc)": {"search": "PET-MAD relaxed 91 starts, of which 91 kept this phase, and r²SCAN+rVV10 refined 18.", "r²SCAN+rVV10": {"a_b_c_A": [5.163, 5.087, 5.096], "volume_per_cation_site_A3": 33.46, "by_element": {"Y": {"coordination": 7.8, "bond_A": 2.321, "bader_charge_e": 2.26}, "Hf": {"coordination": 6.6, "bond_A": 2.134, "bader_charge_e": 2.73}, "Ce": {"coordination": 7.8, "bond_A": 2.319, "bader_charge_e": 2.42}, "O": {"coordination": 3.4, "bond_A": 2.148, "bader_charge_e": -1.37}}, "rms_shift_from_the_pure_phase_A": 0.2, "share_of_Hf_and_Zr_with_eight_bonds_of_those_that_vacancies_allow": 0.79}, "r²SCAN": {"a_b_c_A": [5.199, 5.111, 5.107]}, "PBEsol": {"a_b_c_A": [5.152, 5.083, 5.098]}, "LDA": {"a_b_c_A": [5.091, 5.039, 5.052]}, "gap_eV": {"r²SCAN+rVV10": 2.44, "r²SCAN": 2.36, "PBEsol": 2.17, "LDA": 2.22, "HSE06": 3.95}, "last_filled_and_first_empty_levels'_shifts_from_the_polar_phase_eV": {"HSE06": [-0.1, 0.31]}, "lowest_sites_found": [{"what": "anion vacancy", "bonded_sites": ["Hf", "Hf", "Hf", "Hf"], "nearest_dopant_A": 4.3}]}, "non-polar orthorhombic (Pbcn)": {"search": "PET-MAD relaxed 91 starts, of which 91 kept this phase, and r²SCAN+rVV10 refined 18.", "r²SCAN+rVV10": {"a_b_c_A": [5.624, 4.993, 5.2], "volume_per_cation_site_A3": 36.51, "by_element": {"Y": {"coordination": 6.0, "bond_A": 2.27, "bader_charge_e": 2.27}, "Hf": {"coordination": 5.7, "bond_A": 2.077, "bader_charge_e": 2.73}, "Ce": {"coordination": 6.3, "bond_A": 2.272, "bader_charge_e": 2.44}, "O": {"coordination": 2.9, "bond_A": 2.087, "bader_charge_e": -1.37}}}, "r²SCAN": {"a_b_c_A": [5.714, 4.97, 5.243]}, "PBEsol": {"a_b_c_A": [5.66, 4.98, 5.209]}, "gap_eV": {"r²SCAN+rVV10": 2.4, "r²SCAN": 2.39, "PBEsol": 2.15, "HSE06": 4.04}, "last_filled_and_first_empty_levels'_shifts_from_the_polar_phase_eV": {"HSE06": [-0.29, 0.21]}, "lowest_sites_found": [{"what": "anion vacancy", "bonded_sites": ["Hf", "Hf", "Hf"], "nearest_dopant_A": 4.6}]}}, "r²SCAN+rVV10_structure_of_the_polar_phase": {"cell_A": [[10.502, 0.0, 0.0], [0.0, 10.092, 0.0], [0.0, 0.0, 10.169]], "fractional_positions": {"Y": "0.0129 0.0056 0.0021; 0.5069 0.5041 0.5001", "Hf": "0.0147 0.0090 0.4987; 0.9803 0.2429 0.2511; 0.9812 0.2434 0.7496; 0.0163 0.5118 0.9981; 0.0107 0.5100 0.5052; 0.9839 0.7418 0.2507; 0.9816 0.7419 0.7494; 0.2346 0.0124 0.2524; 0.2316 0.0078 0.7459; 0.2605 0.2321 0.9820; 0.2648 0.2372 0.4993; 0.2343 0.5122 0.7489; 0.2680 0.7443 0.9987; 0.2633 0.7485 0.5054; 0.5182 0.0083 0.0013; 0.5174 0.0054 0.5034; 0.5032 0.2341 0.2547; 0.4859 0.2409 0.7523; 0.5169 0.5101 0.9945; 0.4866 0.7460 0.2499; 0.4845 0.7426 0.7495; 0.7395 0.0065 0.2503; 0.7344 0.0093 0.7512; 0.7675 0.2449 0.0008; 0.7677 0.2419 0.5011; 0.7306 0.5113 0.2490; 0.7323 0.5103 0.7488; 0.7676 0.7389 0.9967; 0.7633 0.7408 0.4996", "Ce": "0.2390 0.5037 0.2590", "O": "0.1435 0.1556 0.1281; 0.1173 0.1491 0.3744; 0.1311 0.1461 0.6220; 0.1225 0.1511 0.8663; 0.0685 0.4077 0.1781; 0.1723 0.4088 0.4475; 0.0657 0.4138 0.6893; 0.1890 0.4131 0.9399; 0.1297 0.6543 0.1229; 0.1117 0.6457 0.3797; 0.1307 0.6465 0.6259; 0.1177 0.6430 0.8733; 0.0708 0.9128 0.1982; 0.1868 0.9180 0.4351; 0.0662 0.9098 0.6773; 0.1895 0.9067 0.9206; 0.3860 0.1377 0.1239; 0.3737 0.1035 0.3751; 0.3839 0.1109 0.6228; 0.3682 0.1000 0.8719; 0.3939 0.3524 0.3748; 0.3234 0.3469 0.6677; 0.4274 0.3415 0.9283; 0.3888 0.6117 0.1224; 0.3615 0.6257 0.3747; 0.3746 0.6138 0.6303; 0.3677 0.6074 0.8751; 0.3226 0.8528 0.1723; 0.4348 0.8432 0.4305; 0.3208 0.8469 0.6775; 0.4384 0.8403 0.9298; 0.6405 0.1420 0.1264; 0.6200 0.1395 0.3794; 0.6348 0.1462 0.6276; 0.6138 0.1455 0.8788; 0.5559 0.4072 0.1703; 0.6738 0.3941 0.4132; 0.5708 0.4060 0.6892; 0.6836 0.4116 0.9304; 0.6335 0.6439 0.1226; 0.6196 0.6492 0.3701; 0.6327 0.6475 0.6265; 0.6186 0.6467 0.8734; 0.5675 0.9155 0.1821; 0.6848 0.9101 0.4304; 0.5666 0.9123 0.6820; 0.6840 0.9125 0.9325; 0.8806 0.1133 0.1317; 0.8678 0.1061 0.3772; 0.8840 0.1055 0.6250; 0.8605 0.1144 0.8712; 0.8166 0.3461 0.1782; 0.9300 0.3422 0.4289; 0.8192 0.3449 0.6742; 0.9365 0.3401 0.9315; 0.8834 0.6059 0.1244; 0.8635 0.6037 0.3749; 0.8799 0.6078 0.6256; 0.8672 0.5988 0.8741; 0.8202 0.8424 0.1747; 0.9324 0.8397 0.4308; 0.8155 0.8422 0.6791; 0.9290 0.8294 0.9230"}}, "notes_on_the_results": {"doubts": ["Of the Hf and Zr that could have eight bonds in the tetragonal cell, fewer keep them in r²SCAN (39%) than in r²SCAN+rVV10 (79%). So that cell has distorted there, and part of the difference between the functionals is one of structure.", "In LDA, the Pbcn phase relaxed to a structure nearer to the tetragonal phase. It ended 0.19 Å rms from the pure tetragonal phase, with 0 atoms over 0.7 Å from its sites, and 13% of the way to the antipolar phase."]}, "run_times": ["one phase's search with PET-MAD, and its r²SCAN+rVV10 relaxations in our DFT code, 20 runs (95 atoms): 604 to 4,126 s each on 8 vCPUs (AMD EPYC, Intel Xeon).", "tighter r²SCAN+rVV10 relaxations of the phases in our DFT code, 15 runs (95 atoms): 68 to 270 s each on 8 vCPUs (AMD EPYC, Intel Xeon).", "r²SCAN+rVV10 single points in our DFT code, with a search for lower electronic states and Bader charges (95 atoms): 4,815 s on 8 vCPUs (Intel Xeon).", "the phases, bands and saddle relaxed again in r²SCAN, in our DFT code, with steps from PET-MAD (95 atoms): 2,529 s on 8 vCPUs (Intel Xeon).", "tighter r²SCAN relaxations of the phases in our DFT code (95 atoms): 601 s on 8 vCPUs (Intel Xeon).", "r²SCAN single points in our DFT code, with a search for lower electronic states (95 atoms): 1,567 s on 8 vCPUs (Intel Xeon).", "the phases, bands and saddle relaxed again in PBEsol, in our DFT code, with steps from PET-MAD (95 atoms): 1,595 s on 8 vCPUs (AMD EPYC).", "tighter PBEsol relaxations of the phases in our DFT code (95 atoms): 429 s on 8 vCPUs (Intel Xeon).", "PBEsol single points in our DFT code, with a search for lower electronic states (95 atoms): 705 s on 8 vCPUs (Intel Xeon).", "the phases, bands and saddle relaxed again in LDA, in our DFT code, with steps from PET-MAD (95 atoms): 2,294 s on 8 vCPUs (AMD EPYC).", "tighter LDA relaxations of the phases in our DFT code (95 atoms): 212 s on 8 vCPUs (AMD EPYC).", "LDA single points in our DFT code, with a search for lower electronic states (95 atoms): 1,329 s on 8 vCPUs (Intel Xeon).", "HSE06 single points in our DFT code, with a search for lower electronic states (95 atoms): 8,400 s on 16 vCPUs (Intel Xeon).", "r²SCAN+rVV10 single points in our DFT code, with a search for lower electronic states, 3 runs (95 atoms): 317 to 602 s each on 8 vCPUs (AMD EPYC, Intel Xeon).", "HSE06 single points in our DFT code, with a search for lower electronic states (95 atoms): 155 s on one H100."]}